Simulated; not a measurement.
{"molecule": "FeOF", "what": "The cross section and rate for the ionisation of fluorooxoiron by electrons, with its polarisability, in the gas", "formula": "FFeO", "about": "Each species is calculated as one molecule in vacuum, in its lowest form found. Molecules are chosen to fill series, and some have never been made.", "series": ["The ions of MOF, in the gas", "The ions of Fe(O)X, in the gas", "The ions of FeOFₙ, in the gas"], "method": {"structure": "The lowest form found of the neutral, a sextet, from starts that the learned potential OrbMol-v2 proposed. It was relaxed in ωB97X-D3(BJ), in PySCF.", "cross_section": "The binary-encounter-Bethe (BEB) model of Kim and Rudd (Phys. Rev. A 50, 3954), a formula with no fitted constant, on the binding and kinetic energies of Hartree–Fock orbitals from PySCF 2.15.1. Those are in def2-TZVP. The level with the largest share (98%) of the orbital that ωB97X-D3(BJ)'s ion lacks is moved to ωB97M-V's vertical ionisation energy, as is any that lies above that, and the others keep Hartree–Fock's energies, which are often too deep. The rates depend strongly on those levels, so they're rougher than the peak. It's the total over all the ions that a collision gives, but leaves out excitation followed by autoionisation. Orbitals of like energies are listed together. Atoms beyond Ne have that basis uncontracted, and SBKJC core potentials, after Huo and Kim (Chem. Phys. Lett. 319, 576). Ionisation from those cores is left out.", "on_G₀W₀'s_levels": "The same sum, on ωB97X-D3(BJ)'s orbitals in that basis, with their binding energies from PySCF's G₀W₀ (density-fitted, by analytic continuation), and with no level moved. Each estimates a band of the photoelectron spectrum, without spin–orbit coupling, though beyond about 20 eV a real band often breaks up into satellites. Levels that DFT puts deeper than 40 eV only keep DFT's energies, and are marked so. A level's make-up is Löwdin's, in the free atoms' orbitals. Each spin has levels of its own, which only roughly stand for the ion's multiplets.", "dipole_and_polarisability": "ωB97M-V without its VV10 term, in PySCF, with all electrons in x2c-TZVPPall and diffuse functions. The polarisability is the electronic part alone, from the dipole in small static fields."}, "checks_against_measurements": ["On 1 measured peak cross section of a transition metal's compound, BEB on Hartree–Fock's levels is off by 0.30 Å² (2.0%), but that is too few to judge. BEB on G₀W₀'s levels is off by 9.7%.", "The rates, and the cross sections away from the peak, aren't checked.", "On 23 measured first photoelectron bands of transition metals' compounds (mostly closed shells), G₀W₀ is off by a mean of 0.25 eV (2.6%) and at most 0.7 eV, which passes the limit of 5% that was set beforehand. Their deeper levels aren't checked.", "On 16 measured polarisabilities (of hydrides, halides, three metallocenes and OsO4), ωB97M-V is off by a mean of 0.31 Å³ (3.6%), which passes the limit of 6% that was set beforehand, as do its trends. It had no case like this one, so this counts as unchecked."], "doubts": ["Some of these results are doubtful; see the notes after them."], "vertical_ionisation_energy_eV": {"ωB97M-V": 11.13, "PBE0-D3(BJ)": 11.08, "r²SCAN-D4": 11.03, "B2GP-PLYP-D3(BJ)": 11.57, "CCSD(T)": 11.28}, "Hartree–Fock_orbitals_[binding_eV,kinetic_eV,electrons]": [[11.0, 62.4, 2, "moved to the ionisation energy"], [12.6, 62.6, 1], [12.9, 69.8, 2, "moved to the ionisation energy"], [13.3, 72.7, 1], [16.9, 83.0, 4], [17.0, 90.9, 1], [18.1, 82.3, 1], [23.3, 181.2, 1], [24.4, 206.6, 4], [31.5, 79.0, 1], [33.8, 85.2, 1], [41.7, 105.3, 2], [72.7, 103.1, 3], [87.6, 107.1, 3], [114.6, 56.1, 1], [127.2, 57.6, 1], [558.2, 794.7, 2], [714.5, 1013.4, 2]], "BEB_cross_section_Å²": {"12 eV": 0.109, "15 eV": 0.599, "20 eV": 1.54, "30 eV": 3.13, "50 eV": 4.76, "70 eV": 5.38, "100 eV": 5.62, "200 eV": 5.07, "500 eV": 3.36, "1000 eV": 2.15}, "its_peak": {"eV": 104, "Å²": 5.62}, "BEB_rate_coefficient_for_Maxwellian_electrons_m³_per_s": {"kT = 2 eV": {"value": 8.3e-17, "with_the_methods'_highest_and_lowest_ionisation_energies": [6.6e-17, 8.8e-17]}, "kT = 3 eV": {"value": 7.7e-16, "with_the_methods'_highest_and_lowest_ionisation_energies": [6.6e-16, 8e-16]}, "kT = 5 eV": {"value": 5.6e-15, "with_the_methods'_highest_and_lowest_ionisation_energies": [5e-15, 5.7e-15]}, "kT = 10 eV": {"value": 3.2e-14, "with_the_methods'_highest_and_lowest_ionisation_energies": [3e-14, 3.2e-14]}}, "on_G₀W₀'s_levels": {"G₀W₀_levels_[binding_eV,kinetic_eV,electrons,make-up]": [[11.6, 106.3, 2, "72% O 2p"], [11.7, 84.3, 3, "58% O 2p, 24% Fe 3d"], [12.3, 83.3, 1, "68% O 2p"], [13.8, 98.4, 1, "67% F 2p"], [14.1, 84.3, 4, "81% F 2p"], [15.3, 87.6, 1, "73% F 2p"], [16.4, 165.8, 2, "80% Fe 3d"], [16.5, 203.4, 2, "99% Fe 3d"], [16.7, 141.0, 1, "53% Fe 3d, 26% F 2p"], [27.5, 82.6, 1, "88% O 2s"], [29.3, 85.4, 1, "88% O 2s"], [35.3, 106.6, 2, "94% F 2s"], [64.4, 102.8, 3, "99% Fe 3p", "DFT's"], [70.3, 105.1, 3, "100% Fe 3p", "DFT's"], [100.0, 55.8, 1, "99% Fe 3s", "DFT's"], [105.5, 56.7, 1, "99% Fe 3s", "DFT's"], [523.1, 793.9, 2, "100% O 1s", "DFT's"], [672.4, 1012.9, 2, "100% F 1s", "DFT's"]], "BEB_cross_section_Å²": {"12 eV": 0.0319, "15 eV": 0.508, "20 eV": 1.68, "30 eV": 3.46, "50 eV": 5.28, "70 eV": 6.0, "100 eV": 6.34, "200 eV": 5.82, "500 eV": 3.91, "1000 eV": 2.52}, "its_peak": {"eV": 110, "Å²": 6.35}, "BEB_rate_coefficient_for_Maxwellian_electrons_m³_per_s": {"kT = 2 eV": 6.9e-17, "kT = 3 eV": 7.3e-16, "kT = 5 eV": 5.8e-15, "kT = 10 eV": 3.4e-14}, "agreement": "Its first level, at 11.63 eV, is 4% above ωB97M-V's vertical ionisation energy. Its peak is 13% above that on Hartree–Fock's levels, and its rate at kT = 3 eV is 6% below theirs."}, "in_ωB97M-V": {"dipole_moment_D": 0.62, "mean_polarisability_Å³": 4.74}, "atoms_in_ωB97X-D3(BJ)_Å": "Fe 0.000 0.000 0.000; O -0.846 -1.349 -0.354; F 1.025 1.424 0.387", "notes_on_the_results": {"doubts": ["The quartet of FeOF lies too close to its sextet to be sure of its spin.", "In ωB97M-V, FeOF⁺ at the neutral's structure is a mixture of spins (⟨S²⟩ is 6.71, against 6.00 for a pure quintet), and no energy is corrected for that."]}, "run_times": ["ωB97X-D3(BJ) relaxations of a neutral species, with its vibrations, and its single points in four functionals and with spin–orbit coupling, and its ions at that structure, its Hartree–Fock orbitals and its dipole in small fields, in PySCF (3 atoms): 398 s on 4 vCPUs (AMD EPYC).", "ωB97X-D3(BJ) single points of a neutral and its cation, with the neutral's Hartree–Fock orbitals and G0W0 levels, in PySCF (3 atoms): 30 s on 4 vCPUs (AMD EPYC)."]}